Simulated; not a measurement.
{"formula": "NiFe5O8", "space_group": "R-3m", "property": "surface energy and work function", "of": {"face": "(0 1 -1 2)", "terminations": ["half a plane of Fe, with NiFeO4 at 1.04 Å beneath it as cut", "half a plane of Fe, with Fe2O4 at 1.05 Å beneath it as cut"]}, "method": {"name": "r²SCAN on a slab", "program": "dft", "known_error": "In our r²SCAN tests on four faces of Fe and Ni, work functions were 0.25 to 1.0 eV too low, and Fe's mean surface energy matched measurement; other magnets' are untested."}, "notes": ["The slab was started in the crystal's magnetic order, and no other was tried at the face.", "The surface stress is rough: in our test on one face of a metal, it went from 0.8 to 1.9 N/m with the mesh and the thickness.", "The moments are sizes, for each element's outermost atoms, however deep those lie. Each is within a sphere whose radius is about 0.4 of its atom's shortest bond, so a change in that bond at the face changes the value by that alone.", "The cut leaves half of one plane on each side, and a face that ends in a whole plane can have very different values.", "The cut breaks 14.4 Fe–O (1.88 to 2.05 Å) and 2.9 Ni–O (2.05 Å) bonds per nm², for the two new faces together.", "The slab's two sides differ, so its energy and stress are their means, and any pair of numbers is in the order of the terminations.", "In r²SCAN+U (U = 2.4 eV on Ni and 2.5 eV on Fe) the crystal has a gap of 0.44 eV. Here it's relaxed and cut without the U, which our slabs keep only for closed shells, or for magnets with a clear gap. The slab's d or f electrons may still have settled in other orbitals than the crystal's, which isn't checked directly.", "The slab's atoms weren't shaken in DFT, so any distortion that orders the orbitals at the face may have been missed. In our tests with a U on six faces whose ions have a choice of orbitals, shaking lowered two surface energies, by 12 and 23%.", "The slab is bare and stoichiometric. A learned potential (PET-OMat) chose its cut and starting positions, from which r²SCAN relaxed it, with its middle held. A reconstruction may have been missed, and no other thickness was tried.", "The remaining notes are on the crystal's structure and ground state.", "Without a U, r²SCAN can turn an insulating oxide or halide with moments into a metal.", "r²SCAN can give a metal moments that are too large, or that the real one lacks, and can choose the wrong order."], "caution": "Some of these results are doubtful; see the notes after them.", "values": {"mean_surface_energy_J_per_m2": 1.29, "work_function_eV": [4.28, 4.33], "mean_tensile_surface_stress_averaged_over_directions_N_per_m": 0.8, "outer_atoms_move_out_from_slab_middle_A": [{"Fe": -0.47}, {"Fe": -0.86}], "moment_within_spheres_of_topmost_atoms_μB": [{"Fe": 3.17, "Ni": 1.54}, {"Fe": 3.05, "Ni": 1.58}], "their_moment_within_spheres_in_the_crystal_μB": [{"Fe": 3.55, "Ni": 1.57}, {"Fe": 3.55, "Ni": 1.57}]}, "structure": {"cell": {"a": 5.878, "c": 14.498}, "sites": [["Ni", "3a", 0, 0, 0], ["Fe", "6c", 0, 0, 0.3756], ["Fe", "9d", 0.5, 0, 0.5], ["O", "6c", 0, 0, 0.2462], ["O", "18h", 0.1599, 0.8401, 0.0864]], "relaxed_in": "r²SCAN", "starting_structure": "a calculated one from the Materials Project", "slab": {"atoms": 84, "thickness_A": 12.5, "surface_cell": {"a": 8.33, "b": 8.33, "gamma": 90.3}}}, "ground_state": {"method": "r²SCAN", "program": "dft", "energy_above_hull_meV_per_atom": 0, "magnetic_order": "ferrimagnetic"}, "notes_on_the_results": {"notes": ["Those differ slightly, which adds to the error of any difference between the runs, and can by itself fail a check.", "Relaxing forms new Fe–O bonds of 2.08 Å in place of severed ones.", "It moves Fe atoms by up to 1.1 Å, so the values are of a face that has rearranged, and may no longer end as it was cut.", "Relaxed in a learned potential, the crystal itself gains a little by distorting, which may have lowered this surface energy by up to 0.06 J/m².", "Another cut of this face gives 1.33 J/m², as the mean of its two sides.", "The remaining notes are on the crystal's structure and ground state.", "The ground state's Fermi level lies about 0.3 eV above a gap of about 0.7 eV, with 1 electron between them for every 14 atoms."]}, "run_times": {"this_property": ["The learned potential PET-OMat, first guess at the structure, which DFT may not use (14 atoms): 10 s on 4 vCPUs (AMD EPYC).", "The learned potential PET-OMat, screening and relaxations of candidate slabs, 4 runs: from 2.0 min (at most 96 atoms, 1 face) to 4.5 min (at most 96 atoms, 12 faces) on 16 vCPUs, summing to 12 min.", "r²SCAN relaxation in a fixed cell, 5 runs (spin-polarised, cell with vacuum): from 2.5 min (42 atoms, 49 k-points, 6 steps) to 24 min (84 atoms, 25 k-points, 17 steps) on 16 vCPUs (AMD EPYC), summing to 40 min.", "r²SCAN single point, 11 runs (spin-polarised): from 81 s (14 atoms, 1,400 k-points) to 9.2 min (28 atoms, 784 k-points) on 16 vCPUs (AMD EPYC), summing to 57 min.", "r²SCAN relaxation in a fixed cell (42 atoms, 49 k-points, spin-polarised, cell with vacuum, 6 steps): 10 min on 16 vCPUs (AMD EPYC).", "r²SCAN single point (42 atoms, 100 k-points, spin-polarised, cell with vacuum): 3.8 min on 16 vCPUs (AMD EPYC).", "Together these used 33 vCPU-hours.", "These runs were for 6 cuts of its faces together."]}}